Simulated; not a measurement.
{"formula": "KLaO2", "space_group": "P6_3/mmc", "property": "spin–orbit splittings at the band edges", "method": {"name": "r²SCAN with spin–orbit coupling", "program": "dft", "known_error": "In our tests on 11 semiconductors with no atom heavier than tellurium, r²SCAN's split-off energies were typically 5% under the measured ones (in Carrier and Wei, arXiv:cond-mat/0403409), while its gaps are usually too narrow, and its spin splittings have had only one test against measurement (Sakano et al., arXiv:1205.3005)."}, "notes": ["The bands, and so the gap, were made self-consistent with spin–orbit coupling, with no atom moved.", "The crystal has an inversion, which with time reversal keeps every level twofold, so no band's spins are split.", "The remaining notes are on the crystal's structure and ground state.", "The gap in r²SCAN is typically 20 to 30% too narrow, by our tests."], "structure": {"cell": {"a": 3.706, "c": 12.554}, "sites": [["K", "2c", "1/3", "2/3", 0.25], ["La", "2a", 0, 0, 0], ["O", "4f", "1/3", "2/3", 0.5962]], "relaxed_in": "r²SCAN", "starting_structure": "a calculated one from the Alexandria database"}, "values": {"r²SCAN_gap_without_the_coupling_eV": 4.25, "r²SCAN_gap_with_the_coupling_eV": 4.23, "valence_top_at": "M", "conduction_bottom_at": "M", "valence_spin_splitting_meV": 0, "valence_spin_splitting_coefficient_α_eV_Å": 0, "conduction_spin_splitting_meV": 0, "conduction_spin_splitting_coefficient_α_eV_Å": 0}, "ground_state": {"method": "r²SCAN", "program": "dft", "energy_above_hull_meV_per_atom": 9, "magnetic_order": "none"}, "notes_on_the_results": {"notes": ["Without the coupling, neither edge is a threefold level that lies clear of the other bands, so no split-off energy is given.", "The remaining notes are on the crystal's structure and ground state.", "The crystal lies 9 meV per atom above another structure of this formula, a measured one (COD 1534369) in space group R-3m."]}, "run_times": {"this_property": ["r²SCAN+SOC single point with band energies (8 atoms, 72 k-points, with a search for the band edges over many further k-points): 7 s on 16 vCPUs (Intel Xeon)."]}}